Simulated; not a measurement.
{"formula": "Ba3In2NpO9", "space_group": "P-3m1", "property": "refractive index and optical absorption", "method": {"name": "r²SCAN by independent particles, moved to HSE06's gap, without excitons, local fields, phonons or spin–orbit coupling", "program": "dft", "known_error": "We have no test on magnets, and in our tests on 54 other crystals with direct gaps over 1.2 eV, it missed the refractive index measured below the gap by 3% on average."}, "notes": ["In a magnet one shift for all transitions is crude, and those within an ion's own shell, which colour many such crystals, are missing. With Np, spin–orbit coupling could lower the edge by anything from almost nothing to about 1.2 eV, and no value from this spectrum is corrected for that. If p, d or f levels of Np form a band edge, spin–orbit coupling mixes them, which can brighten a weak or forbidden transition, though not one that parity forbids, and can shrink the spread between polarisations. r²SCAN misplaces the f levels of Np, so the transitions from or to them are unreliable.", "Spin–orbit coupling, which is left out, splits a partly filled f shell, and may change the gap and this spectrum markedly.", "The onsets share the error of HSE06's gap. We have no test on such magnets, and in our tests on four magnetic dioxides of actinides HSE06 missed the measured gap by 0.3 eV on average.", "The remaining notes are on the crystal's structure and ground state.", "A partly filled 5f shell has several states in r²SCAN, and a calculation can end in one that is up to 0.1 eV per atom above the lowest, with another gap and another ranking of the magnetic orders.", "The ground state's moments on neptunium are the spins alone, without the orbital moments that spin–orbit coupling brings. The real moments on neptunium, and their order, may be quite different, or they may vanish.", "r²SCAN puts the filled 5f levels of neptunium too high and the empty ones too low, so the real gap may be much wider than r²SCAN's, as it was by 1.5 to 2 eV in our tests of three dioxides.", "With spin–orbit coupling a gap in r²SCAN is usually too narrow, so it needn't be nearer the real one than the gap without.", "r²SCAN can choose the wrong magnetic order, or give one to a crystal that really has none."], "caution": "Some of these results are doubtful; see the notes after them.", "values": {"refractive_index_at_long_wavelengths": 2.09, "electronic_permittivity": 4.37, "refractive_index_at_589_nm": 2.16, "refractive_index_at_589_nm_by_polarisation": {"across c": 2.15, "along c": 2.18}, "birefringence_at_long_wavelengths": 0.025, "birefringence_at_589_nm": 0.031, "abbe_number": 20, "onset_of_direct_absorption_at_1_per_μm_eV": 3.4, "onset_above_band_gap_eV": 0.16, "onset_of_direct_absorption_at_10_per_μm_eV": 4.0, "direct_absorption_at_589_nm_per_μm": 0, "efficiency_of_an_ideal_solar_cell_0.5_μm_thick_by_direct_absorption_percent": 1.7}, "structure": {"cell": {"a": 6.002, "c": 7.382}, "sites": [["Ba", "1a", 0, 0, 0], ["Ba", "2d", "1/3", "2/3", 0.3055], ["In", "2d", "1/3", "2/3", 0.8389], ["Np", "1b", 0, 0, 0.5], ["O", "3e", 0.5, 0, 0], ["O", "6i", 0.162, 0.838, 0.6609]], "relaxed_in": "r²SCAN", "starting_structure": "a calculated one from the Alexandria database"}, "ground_state": {"method": "r²SCAN", "program": "dft", "energy_above_hull_meV_per_atom": 0, "magnetic_order": "antiferromagnetic"}, "notes_on_the_results": {"notes": ["Every transition is moved up by 1.01 eV, which makes the least direct gap 3.31 eV, as in HSE06. The band gap in HSE06 is 3.25 eV, and without phonons nothing is absorbed between the two.", "The transition across r²SCAN's least direct gap is weak: its Kane energy 2|p|²/m is 0.17 eV, as a mean over polarisations (0.25 across c and 0.00 along c). That is summed over the 2 transitions within about 0.03 eV of the lowest. The first transition at that point whose mean Kane energy is 1 eV or more lies 2.90 eV higher.", "Some polarisation reaches 1 per μm at 3.38 eV, and at 3.55 eV all of them do, a spread of 0.17 eV. By axis, it is first reached at 3.38 eV across c and 3.55 eV along c.", "Up to 10 eV, the mean ε₂, smoothed by 0.1 eV, has peaks of 3.1 at 4.7 eV, 3.4 at 6.7 eV and 4.8 at 8.4 eV.", "The order of its spins splits polarisations that the given structure makes alike, so the spread of the onsets is unsure, and the birefringence may owe something to that order."]}, "run_times": {"this_property": ["HSE06 single point with band energies, 2 runs (30 atoms, 18 k-points, bands at 9 k-points, spin-polarised): 11 to 20 min each on 16 vCPUs.", "PBEsol+U single point, 2 runs (30 atoms, 8 k-points, spin-polarised): 40 to 48 s each on 4 vCPUs (Intel Xeon).", "PBEsol+U search for the lowest filling of the orbitals (30 atoms, 8 k-points, spin-polarised, light settings): 31 s on 4 vCPUs (Intel Xeon).", "r²SCAN single point with independent-particle optics, 2 runs (30 atoms, 72 k-points, spin-polarised): 50 s (1 k-point for the optics, 98 empty bands) and 71 min (150 empty bands, k·p interpolation between the k-points) on 16 vCPUs.", "Together these used 27 vCPU-hours."]}}